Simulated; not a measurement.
{"material": "amorphous Hf₇₆Ge₂₄ oxide", "family": "optical oxide films and glasses", "design": {"base": "Hf", "second": "Ge", "second_percent": 24, "third": null, "third_percent": 0, "fourth": null, "fourth_percent": 0}, "nominal_atomic_percent": {"Ge": 8.0, "Hf": 25.33, "O": 66.67}, "method": "One cell of this glass, which learned potentials quenched from the melt and DFT then relaxed. One cell's values scatter about the glass's. Springs kept the hot anions from pairing. So fast a quench leaves more disorder than a real glass has, and the composition may really crystallise or unmix. VASP then calculated the cells in r²SCAN+rVV10 at one k-point, without spin. A learned potential proposes how the ions follow a strain or a field, and directions in which it slides are pinned. That can leave one cell's modulus a fifth too high. The moduli are Voigt's averages, an upper bound. Neighbours are counted within 1.32 times the cation's usual distance to its three nearest anions, and their means are over the cations. The mean bond length averages each kind of bond's median. The formation energy is from the elements' crystals and molecules, with no correction. The electrons' responses are plain r²SCAN's. The spectrum is of independent electrons on a finer mesh, with the empty bands raised by HSE06's shift. Tauc's line is fitted where α is 30,000 to 200,000 per cm, and no gap is given where it ends well below the cells' lowest transitions. The index is at 633 nm, from ε∞ in a finite field, with that spectrum's dispersion.", "check_against_measurements": {"summary": "Against measurements on dense films and bulk glasses of oxides and oxynitrides, this method's mean error, and its root-mean-square error in a change, were: density 1% low and 5% (45 cases); Young's modulus 18% low and 21% (29 cases); index 1% high and 3% (34 cases); dielectric constant κ 3% low and 37% (76 cases); Tauc gap 13% low and 23% (31 cases, and 1 with no value). Over amorphous materials of all sorts, they were 1% high and 2% for 50 bond lengths, and 1% high and 13% for 53 coordination numbers. No formation energy or thermal conductivity was compared.", "properties": {"density": {"bar": "met", "least_change_taken_as_resolved": "12%"}, "Young's modulus": {"bar": "missed, with an error in a change of 21% (23% among films), against a bar of 11% and 64% for predicting no change", "least_change_taken_as_resolved": "26%"}, "refractive index": {"bar": "missed, with an error in a change of 4.1% among films, against a bar of 3.5% and 19% for predicting no change", "least_change_taken_as_resolved": "7%"}, "dielectric constant κ": {"bar": "missed, with an error in a change of 37% (45% among films), against a bar of 15% and 90% for predicting no change", "least_change_taken_as_resolved": "57%"}, "Tauc gap": {"bar": "missed, with an error in a change of 23%, against a bar of 9% and 39% for predicting no change", "least_change_taken_as_resolved": "26%"}, "mean bond length": {"bar": "missed, with an error in a change of 2.7% among films, against a bar of 2% and 22% for predicting no change", "least_change_taken_as_resolved": "4%"}, "mean coordination number": {"bar": "missed, with an error in a change of 13% (15% among films), against a bar of 10% and 69% for predicting no change", "least_change_taken_as_resolved": "17%"}}}, "atoms_in_the_cell": {"Ge": 8, "Hf": 25, "O": 66}, "density_g_per_cm3": 8.271, "youngs_modulus_gpa": 132.433, "mean_coordination": 5.939, "mean_bond_length_angstrom": 2.059, "formation_energy_ev_per_atom": -3.264, "static_dielectric_constant": 14.162, "refractive_index": 2.019, "tauc_gap_ev": 5.174, "bulk_modulus_gpa": 113.12, "shear_modulus_gpa": 50.745, "electronic_dielectric_constant": 3.964, "hse06_gap_between_levels_at_gamma_ev": 5.041, "failures": [], "structure_from_the_learned_potential": {"cubic_cell_side_angstrom": 10.719, "positions_angstrom": {"Ge": [[2.189, 0.408, 2.668], [4.486, 2.611, 2.18], [2.729, 3.526, 6.088], [1.454, 9.448, 0.156], [0.343, 5.632, 7.104], [8.376, 8.301, 4.783], [7.433, 5.094, 1.656], [1.477, 4.113, 10.312]], "Hf": [[6.863, 0.323, 1.298], [5.621, 8.208, 2.261], [2.828, 8.814, 5.358], [8.869, 2.568, 7.015], [7.793, 5.655, 7.382], [0.766, 1.151, 5.422], [8.147, 2.464, 3.778], [5.778, 7.279, 5.68], [3.77, 8.771, 8.451], [1.358, 1.284, 8.661], [6.331, 2.913, 9.708], [0.565, 3.345, 3.017], [4.412, 1.106, 7.337], [9.423, 0.112, 9.824], [3.45, 5.877, 3.295], [4.321, 5.833, 0.115], [5.624, 4.107, 5.0], [9.934, 6.602, 10.414], [0.115, 8.705, 7.127], [5.313, 10.657, 4.465], [9.385, 3.21, 0.271], [0.31, 6.442, 3.687], [6.903, 7.935, 9.657], [9.389, 8.628, 1.864], [7.266, 9.994, 7.259]], "O": [[3.1, 10.684, 4.094], [6.308, 9.185, 0.542], [1.76, 9.613, 1.901], [10.163, 2.033, 9.547], [5.595, 1.949, 1.004], [5.042, 2.271, 3.843], [10.108, 4.67, 3.903], [9.532, 1.778, 5.068], [2.075, 8.48, 7.277], [6.182, 0.781, 6.2], [7.083, 4.184, 3.143], [2.43, 1.733, 6.758], [4.224, 4.347, 1.954], [7.251, 0.791, 3.28], [1.667, 5.059, 2.859], [8.349, 0.874, 7.885], [9.595, 4.669, 6.977], [7.881, 1.48, 10.528], [5.991, 5.354, 6.546], [2.249, 2.903, 9.384], [5.648, 9.565, 8.406], [4.918, 7.265, 9.558], [2.197, 7.274, 4.12], [9.028, 9.191, 6.23], [0.1, 2.033, 7.134], [4.146, 7.615, 6.662], [2.923, 1.824, 1.919], [6.282, 6.329, 1.18], [10.556, 8.738, 10.602], [7.405, 3.812, 0.467], [0.944, 0.363, 10.522], [8.898, 10.423, 1.147], [5.275, 10.231, 2.45], [3.56, 4.647, 4.933], [7.453, 3.247, 5.558], [3.038, 0.04, 8.56], [5.023, 4.341, 9.843], [8.171, 6.246, 9.28], [6.957, 7.592, 7.518], [10.558, 4.68, 9.812], [0.218, 6.824, 5.814], [8.383, 7.66, 0.494], [8.226, 9.36, 9.053], [0.706, 1.141, 3.285], [1.606, 2.955, 4.778], [0.98, 9.862, 5.545], [1.806, 4.672, 7.14], [9.149, 5.237, 1.2], [0.721, 3.323, 0.989], [2.683, 8.533, 10.139], [0.031, 7.09, 1.739], [4.13, 10.158, 6.166], [7.589, 8.335, 3.033], [2.363, 5.561, 10.56], [9.392, 2.624, 2.221], [5.375, 1.454, 8.949], [0.055, 10.292, 8.272], [7.946, 6.694, 5.363], [4.697, 8.498, 4.179], [6.762, 9.187, 5.317], [5.416, 6.027, 4.063], [3.968, 7.136, 1.781], [4.457, 3.046, 6.5], [7.595, 3.676, 8.274], [10.707, 6.914, 8.355], [9.913, 8.266, 3.854]]}}, "structure_relaxed_by_dft": {"cubic_cell_side_angstrom": 10.698, "positions_angstrom": {"Ge": [[2.177, 0.405, 2.655], [4.468, 2.618, 2.175], [2.735, 3.512, 6.087], [1.461, 9.408, 0.15], [0.348, 5.611, 7.099], [8.356, 8.288, 4.764], [7.406, 5.094, 1.654], [1.465, 4.106, 10.277]], "Hf": [[6.848, 0.329, 1.294], [5.601, 8.201, 2.251], [2.823, 8.803, 5.341], [8.855, 2.562, 7.005], [7.777, 5.646, 7.357], [0.768, 1.143, 5.417], [8.144, 2.469, 3.783], [5.767, 7.273, 5.667], [3.772, 8.749, 8.424], [1.361, 1.275, 8.652], [6.306, 2.92, 9.685], [0.571, 3.325, 3.005], [4.42, 1.094, 7.339], [9.394, 0.114, 9.793], [3.437, 5.876, 3.294], [4.29, 5.849, 0.1], [5.622, 4.111, 4.99], [9.91, 6.582, 10.401], [0.115, 8.688, 7.123], [5.308, 10.657, 4.455], [9.351, 3.2, 0.273], [0.305, 6.416, 3.681], [6.899, 7.918, 9.644], [9.388, 8.62, 1.858], [7.262, 9.971, 7.241]], "O": [[3.094, 10.668, 4.086], [6.288, 9.174, 0.535], [1.743, 9.576, 1.905], [10.161, 2.021, 9.538], [5.579, 1.952, 1.001], [5.026, 2.266, 3.843], [10.08, 4.643, 3.902], [9.517, 1.768, 5.069], [2.073, 8.471, 7.262], [6.188, 0.787, 6.195], [7.058, 4.172, 3.14], [2.433, 1.72, 6.758], [4.216, 4.358, 1.947], [7.24, 0.798, 3.274], [1.664, 5.042, 2.869], [8.35, 0.864, 7.885], [9.579, 4.646, 6.967], [7.862, 1.497, 10.504], [5.971, 5.352, 6.534], [2.262, 2.895, 9.369], [5.641, 9.556, 8.378], [4.922, 7.254, 9.519], [2.186, 7.27, 4.107], [9.017, 9.172, 6.214], [0.105, 2.029, 7.126], [4.131, 7.599, 6.639], [2.888, 1.847, 1.922], [6.253, 6.328, 1.162], [10.533, 8.71, 10.577], [7.371, 3.813, 0.466], [0.956, 0.352, 10.509], [8.869, 10.407, 1.129], [5.259, 10.228, 2.446], [3.561, 4.65, 4.935], [7.441, 3.255, 5.559], [3.04, 0.026, 8.544], [4.986, 4.338, 9.829], [8.155, 6.236, 9.258], [6.947, 7.582, 7.494], [10.519, 4.663, 9.774], [0.218, 6.801, 5.8], [8.362, 7.643, 0.507], [8.223, 9.325, 9.024], [0.692, 1.129, 3.287], [1.62, 2.935, 4.767], [0.976, 9.832, 5.538], [1.817, 4.663, 7.145], [9.13, 5.218, 1.195], [0.708, 3.334, 0.985], [2.692, 8.484, 10.12], [0.02, 7.062, 1.729], [4.133, 10.141, 6.148], [7.576, 8.32, 3.022], [2.332, 5.571, 10.53], [9.374, 2.612, 2.221], [5.377, 1.426, 8.958], [0.065, 10.275, 8.26], [7.938, 6.671, 5.354], [4.694, 8.485, 4.161], [6.751, 9.178, 5.3], [5.406, 6.019, 4.047], [3.95, 7.132, 1.774], [4.462, 3.031, 6.494], [7.576, 3.671, 8.257], [10.69, 6.896, 8.344], [9.902, 8.248, 3.844]]}}, "run_times": ["melt and quench on the learned potential PET-MAD-S 1.6 (with VASP's single points, to correct its pressure), 6 runs (99 to 102 atoms): 6,439 to 11,602 s each on 4 vCPUs (AMD EPYC).", "r²SCAN+rVV10 relaxation in VASP, 6 runs (99 to 102 atoms): 676 to 2,407 s each on 16 vCPUs (AMD EPYC, Intel Xeon).", "r²SCAN response to a field in VASP, 4 runs (99 to 102 atoms): 1,409 to 2,532 s each on 16 vCPUs (AMD EPYC).", "r²SCAN+rVV10 force constants in VASP, 4 runs (99 to 102 atoms): 830 to 985 s each on 16 vCPUs (AMD EPYC).", "r²SCAN+rVV10 elastic constants in VASP, with no result: 1,855 s on 16 vCPUs (AMD EPYC).", "HSE06 levels in VASP, 4 runs (99 to 102 atoms): 181 to 370 s each on 16 vCPUs (AMD EPYC, Intel Xeon).", "r²SCAN optical spectrum in VASP, 4 runs (99 to 102 atoms): 523 to 1,025 s each on 16 vCPUs (AMD EPYC, Intel Xeon).", "r²SCAN+rVV10 elastic constants in VASP, 5 runs (99 to 102 atoms): 1,507 to 3,360 s each on 16 vCPUs (AMD EPYC, Intel Xeon)."]}